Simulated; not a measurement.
{"formula": "Cu3Ni3Se8", "space_group": "R-3m", "property": "Bader charges", "method": {"name": "r²SCAN, with Bader's analysis of the density", "program": "our DFT code", "known_error": "In our tests on over 100 crystals, our DFT code's and VASP's mean charges of an element differed by 0.01 e in the median, and by about 0.3 e at most, in perchlorates, where our DFT code's match a calculation with all the electrons."}, "notes": ["Sites are numbered by element in the order of the structure's list, and are given only where an element's atoms differ by 0.05 e or more.", "A Bader charge is not an oxidation state: in a salt it's usually smaller, and in an alloy it also counts how the atoms share the space.", "Our own script averages the atoms' charges, and gives any maximum of the density on a bond between two like atoms of a non-metal or metalloid to those atoms.", "Electrons between the atoms, as in an electride, count as an atom's unless the density has a maximum there.", "The remaining notes are on the crystal's structure and ground state.", "Without a U, r²SCAN can turn an insulating sulfide or selenide with moments into a metal, as r²SCAN did GaV₄S₈ in our tests, though most such metals had no gap in HSE06 either.", "r²SCAN can give a metal moments that are too large, or that the real one lacks, and can choose the wrong order."], "structure": {"cell": {"a": 7.142, "c": 17.574}, "sites": [["Cu", "3a", 0, 0, 0], ["Cu", "6c", 0, 0, 0.3759], ["Ni", "9d", 0.5, 0, 0.5], ["Se", "6c", 0, 0, 0.2397], ["Se", "18h", 0.1546, 0.8454, 0.0892]], "relaxed_in": "r²SCAN", "starting_structure": "a calculated one from the Alexandria database"}, "values": {"mean_charges_e": {"Cu": 0.49, "Ni": 0.56, "Se": -0.39}, "charges_of_unlike_sites_e": {"Cu1": 0.56, "Cu2": 0.45}, "mean_basin_volumes_Å3": {"Cu": 13.6, "Ni": 10.6, "Se": 23.3}}, "ground_state": {"method": "r²SCAN", "program": "our DFT code", "energy_above_hull_meV_per_atom": 26, "magnetic_order": "ferromagnetic"}, "run_times": {"this_property": ["Our DFT code, r²SCAN single point with Bader charges (14 atoms, 7×7×7 k-mesh, spin-polarised): 35 s on 16 vCPUs (AMD EPYC)."]}}